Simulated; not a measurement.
{"material": "amorphous SiO₂/largely crystalline HfO₂ with an oxide layer of 75% Nb and 25% Ga", "family": "dipole layers between amorphous silica and largely crystalline hafnia", "design": {"dopant": "Ga", "codopant": "Nb", "share": 75}, "added_cations_1e14_per_cm2": {"Ga": 1.81, "Nb": 5.44}, "method": "Learned potentials made this structure. NEP89 quenched the two films, and PET-MAD relaxed them, and then, with every mass set to 25 u, melted the middle of the stack at 5000 K, held it at 3200 K for 4.5 ps, cooled it to 1400 K in 9 ps and then to 100 K, and relaxed it. r²SCAN at 500 eV (PAW, Γ point, dipole correction) then relaxed it for up to 12 steps, towards 0.12 eV/Å. Atoms tagged 0 stayed where the potentials put them, and those tagged 2 moved as one body. The undoped stacks' and crystalline oxides' values were calculated beforehand in the DFT code, with the same PAW files. A threshold shift is the vacuum step of a blank, which is the same stack with a layer of HfO₂, less this stack's.", "check_against_measurements": "This method missed its check: for six elements, differences between mean shifts were 0.32 V off, where 0.25 was allowed and predicting no change gives 0.44. That supports a large change's direction, and not its size. The other quantities are unchecked. No measured shift was compared for Ga. No measured shift was compared for Nb.", "limits": "There is no silicon channel, gate metal or fixed charge, and the layer was put at the interface by hand. The potentials have no explicit long-range electrostatics. PET-MAD's energies favour large dipoles more than r²SCAN's do, so it probably exaggerates differences between layers. The slab's free faces can set its gap. The melt's height is fixed by an assumed volume for each oxide, which the added thickness mostly repeats.", "note": "This is one small glass. Its step scatters from glass to glass by 0.6 to 1.2 V, depending on the layer, so only the mean of many is a prediction. A state's shares are as the DFT code divides it among the atoms, and another division would give other shares.", "zero_of_the_shifts": "The blank only adds HfO₂ to HfO₂, which should shift nothing, yet its vacuum step lies 0.26 ± 0.05 V from that of the stack with no layer, for an unknown cause. So the zero of these shifts is unsure by about that much, and those from the blank were mostly more negative than the measured ones. This layer's mean shift is negative from the blank and positive from the stack with no layer, so the calculation doesn't show which way it moves a threshold.", "threshold_shift_of_all_cells_V": {"mean": -0.053, "standard_error": 0.064, "cells": 125, "mean_from_the_stack_with_no_layer": 0.201}, "r2SCAN": {"vacuum_step_hafnia_less_silica_eV": -1.999, "slab_gap_eV": 3.478, "highest_filled_state_shares": {"O": 0.95, "Si": 0.01, "Hf": 0.0, "Ga": 0.01, "Nb": 0.02}, "lowest_empty_state_shares": {"O": 0.32, "Si": 0.0, "Hf": 0.07, "Ga": 0.01, "Nb": 0.61}, "threshold_shift_V": 0.304, "largest_force_left_eV_per_angstrom": 0.119, "dopants": {"Ga": {"effective_coordination_number": 4.44, "oxygen_bond_angstrom": 1.888, "share_of_its_oxygens_on_Si": 0.44, "share_of_its_oxygens_on_Hf": 0.11}, "Nb": {"effective_coordination_number": 4.88, "oxygen_bond_angstrom": 1.941, "share_of_its_oxygens_on_Si": 0.19, "share_of_its_oxygens_on_Hf": 0.68}}, "Si_O_Si_bridges": 43, "oxygens_on_one_Si": 10, "O_O_bonds": 0}, "structure_from_the_learned_potentials": {"cell_angstrom": [10.5, 10.5, 29.0], "elements": "O O O O O Si Si O O O O O O O Si O O Si O O O Si Si Si Si O O Si O O O Si O Si O O O O O O O Si O O O Si O Si O O Si Si O O Si O Si O O Si Si O O O Si O Si O O Si O Si O O O O Hf Hf O Hf Hf O O O O O O O O Hf O O Hf Hf O Hf O Hf Hf O O O Hf O Hf Hf O Hf O Hf O O O O Hf O Hf Hf O Hf O Hf O Hf O O O O O O O O O O O O O O O Hf Hf Hf O O O Ga O O O O O O O Nb O O O O Nb O O O Nb O Ga O Nb O Nb Nb", "tags": "00010000110000011110000101110100111110010010011010111110110100111001111021121221221111122221212221111121122211212212122211121112221211222121211211111111111111111111111111", "positions_angstrom": [[8.595, 2.858, 5.07], [7.49, 2.323, 7.38], [4.572, 2.184, 7.665], [4.083, 7.114, 11.724], [8.938, 7.068, 8.322], [7.246, 3.088, 5.971], [4.482, 1.883, 6.075], [7.182, 4.684, 6.254], [8.214, 3.155, 11.847], [4.482, 0.546, 9.509], [0.291, 10.341, 7.735], [3.583, 8.041, 5.618], [9.866, 8.601, 6.028], [5.073, 6.066, 6.182], [10.054, 2.414, 5.672], [9.946, 5.328, 12.094], [2.031, 5.649, 11.878], [4.65, 2.154, 9.345], [3.32, 2.656, 10.25], [5.875, 2.416, 5.391], [7.478, 7.368, 6.22], [3.532, 6.531, 6.222], [8.811, 2.454, 8.302], [4.844, 8.506, 11.617], [6.568, 6.095, 6.757], [8.592, 3.661, 9.302], [1.94, 0.85, 11.677], [2.381, 2.381, 11.598], [2.935, 6.519, 7.743], [3.544, 5.285, 9.757], [10.207, 0.818, 5.334], [3.209, 9.513, 6.206], [4.532, 4.675, 12.116], [9.442, 8.221, 11.042], [7.308, 8.309, 14.962], [0.883, 3.062, 11.723], [9.003, 1.147, 9.196], [2.65, 5.409, 5.408], [6.499, 6.269, 8.378], [6.036, 2.876, 9.968], [4.184, 0.282, 5.83], [2.167, 3.931, 5.95], [0.962, 5.255, 9.539], [8.343, 9.506, 7.847], [10.048, 2.59, 7.282], [7.728, 6.524, 9.42], [3.259, 2.65, 12.952], [9.527, 10.202, 8.744], [7.353, 5.323, 10.494], [0.786, 3.398, 5.246], [3.565, 5.674, 11.324], [2.371, 9.832, 11.725], [9.789, 9.557, 10.207], [4.97, 8.704, 9.99], [0.643, 5.797, 11.056], [2.064, 4.099, 7.584], [3.773, 9.605, 9.29], [3.876, 9.635, 12.296], [1.741, 9.798, 5.61], [7.464, 3.681, 10.504], [8.673, 8.107, 7.052], [3.147, 9.31, 7.808], [0.218, 7.303, 10.698], [9.336, 8.135, 12.691], [6.236, 7.613, 13.986], [3.262, 2.797, 5.545], [2.335, 5.307, 8.655], [7.986, 7.694, 10.522], [5.636, 3.489, 14.095], [4.178, 3.883, 13.483], [6.991, 6.19, 13.636], [0.245, 10.005, 6.144], [3.942, 2.729, 23.863], [2.241, 2.979, 16.669], [4.573, 7.09, 17.953], [1.5, 2.728, 23.924], [8.961, 1.05, 19.795], [2.649, 4.477, 23.498], [9.149, 7.977, 21.909], [1.052, 9.669, 18.709], [0.061, 6.227, 22.399], [9.19, 9.732, 23.86], [5.056, 6.266, 20.257], [2.527, 9.647, 20.119], [9.852, 7.205, 14.961], [5.084, 9.601, 19.953], [0.704, 3.98, 14.259], [9.189, 2.732, 23.862], [6.748, 2.729, 23.917], [2.648, 0.977, 23.497], [6.429, 0.98, 22.098], [7.35, 7.916, 17.976], [7.895, 4.479, 23.491], [3.469, 4.417, 19.84], [1.5, 9.726, 23.922], [0.063, 2.729, 22.393], [9.152, 0.986, 21.906], [9.0, 1.466, 16.225], [3.679, 0.864, 19.76], [5.175, 1.258, 18.377], [2.226, 8.099, 18.088], [10.216, 0.692, 18.139], [2.648, 7.976, 23.499], [2.438, 9.324, 10.188], [8.802, 7.998, 19.774], [5.311, 6.23, 22.389], [6.425, 4.48, 22.1], [7.896, 7.978, 23.491], [4.832, 7.474, 14.771], [6.269, 6.041, 18.43], [3.901, 0.98, 21.912], [7.859, 10.211, 16.679], [6.749, 6.23, 23.915], [3.942, 9.732, 23.869], [6.362, 10.073, 18.144], [3.9, 7.983, 21.912], [3.724, 7.897, 19.734], [7.898, 0.98, 23.489], [1.177, 0.978, 22.108], [0.064, 9.727, 22.393], [10.303, 6.319, 20.268], [9.058, 4.619, 19.752], [2.553, 2.56, 19.849], [5.311, 2.729, 22.39], [8.737, 4.602, 14.223], [7.632, 1.469, 18.234], [7.649, 2.71, 20.358], [1.175, 4.48, 22.112], [1.502, 6.227, 23.93], [3.944, 6.23, 23.866], [7.793, 9.803, 19.723], [6.75, 9.73, 23.917], [1.633, 4.393, 18.723], [10.277, 9.727, 20.289], [9.146, 4.485, 21.907], [3.898, 4.483, 21.909], [9.19, 6.228, 23.871], [7.736, 6.279, 19.93], [1.177, 7.974, 22.11], [8.608, 8.4, 16.37], [5.31, 9.73, 22.394], [3.753, 8.002, 16.329], [6.584, 5.561, 16.368], [6.427, 7.98, 22.1], [4.831, 9.487, 16.946], [8.889, 6.358, 13.386], [2.476, 6.274, 19.85], [1.813, 5.959, 16.603], [9.886, 5.431, 18.02], [10.225, 2.778, 20.007], [1.997, 8.502, 15.277], [10.165, 2.863, 17.054], [6.13, 8.455, 12.588], [7.015, 4.363, 15.043], [2.248, 0.757, 18.179], [1.272, 9.123, 12.675], [10.082, 8.157, 18.11], [7.533, 2.814, 15.937], [0.454, 8.666, 14.329], [4.976, 4.297, 18.466], [10.024, 9.849, 15.427], [7.488, 4.301, 18.437], [6.359, 2.818, 18.971], [9.508, 1.894, 14.253], [1.95, 4.425, 15.515], [3.458, 4.762, 14.603], [1.214, 2.496, 18.098], [4.995, 2.704, 20.366], [1.044, 6.21, 18.309], [9.949, 3.307, 13.081]]}, "structure_after_r2SCAN": {"cell_angstrom": [10.5, 10.5, 29.0], "elements": "O O O O O Si Si O O O O O O O Si O O Si O O O Si Si Si Si O O Si O O O Si O Si O O O O O O O Si O O O Si O Si O O Si Si O O Si O Si O O Si Si O O O Si O Si O O Si O Si O O O O Hf Hf O Hf Hf O O O O O O O O Hf O O Hf Hf O Hf O Hf Hf O O O Hf O Hf Hf O Hf O Hf O O O O Hf O Hf Hf O Hf O Hf O Hf O O O O O O O O O O O O O O O Hf Hf Hf O O O Ga O O O O O O O Nb O O O O Nb O O O Nb O Ga O Nb O Nb Nb", "tags": "00010000110000011110000101110100111110010010011010111110110100111001111021121221221111122221212221111121122211212212122211121112221211222121211211111111111111111111111111", "positions_angstrom": [[8.595, 2.858, 5.07], [7.49, 2.323, 7.38], [4.572, 2.184, 7.665], [3.936, 7.196, 11.649], [8.938, 7.068, 8.322], [7.246, 3.088, 5.971], [4.482, 1.883, 6.075], [7.182, 4.684, 6.254], [8.175, 3.126, 11.792], [4.531, 0.542, 9.509], [0.291, 10.341, 7.735], [3.583, 8.041, 5.618], [9.866, 8.601, 6.028], [5.073, 6.066, 6.182], [10.054, 2.414, 5.672], [9.925, 5.266, 11.984], [1.996, 5.625, 11.862], [4.657, 2.148, 9.312], [3.293, 2.65, 10.134], [5.875, 2.416, 5.391], [7.478, 7.368, 6.22], [3.532, 6.531, 6.222], [8.811, 2.454, 8.302], [4.841, 8.505, 11.528], [6.568, 6.095, 6.757], [8.585, 3.674, 9.281], [1.929, 0.843, 11.616], [2.34, 2.374, 11.451], [2.935, 6.519, 7.743], [3.531, 5.277, 9.751], [10.207, 0.818, 5.334], [3.209, 9.513, 6.206], [4.554, 4.758, 12.058], [9.461, 8.207, 10.986], [7.314, 8.036, 14.768], [0.836, 3.032, 11.5], [8.992, 1.146, 9.196], [2.65, 5.409, 5.408], [6.499, 6.269, 8.378], [6.021, 2.89, 9.948], [4.184, 0.282, 5.83], [2.167, 3.931, 5.95], [0.951, 5.236, 9.497], [8.343, 9.506, 7.847], [10.048, 2.59, 7.282], [7.728, 6.531, 9.406], [3.217, 2.682, 12.787], [9.527, 10.202, 8.744], [7.362, 5.332, 10.478], [0.786, 3.398, 5.246], [3.525, 5.712, 11.299], [2.415, 9.845, 11.659], [9.814, 9.562, 10.201], [5.008, 8.682, 9.909], [0.632, 5.77, 10.997], [2.064, 4.099, 7.584], [3.816, 9.612, 9.25], [3.938, 9.687, 12.216], [1.741, 9.798, 5.61], [7.437, 3.693, 10.46], [8.673, 8.107, 7.052], [3.147, 9.31, 7.808], [0.224, 7.279, 10.635], [9.37, 8.075, 12.628], [6.25, 7.39, 13.759], [3.262, 2.797, 5.545], [2.335, 5.307, 8.655], [7.992, 7.707, 10.495], [5.686, 3.298, 13.796], [4.225, 3.822, 13.331], [7.016, 5.992, 13.361], [0.245, 10.005, 6.144], [3.957, 2.522, 23.512], [2.219, 2.776, 16.382], [4.563, 6.844, 17.646], [1.516, 2.521, 23.573], [8.962, 0.837, 19.46], [2.665, 4.271, 23.147], [9.165, 7.77, 21.558], [1.069, 9.473, 18.384], [0.076, 6.02, 22.048], [9.206, 9.526, 23.509], [5.069, 6.048, 19.923], [2.54, 9.456, 19.792], [9.899, 7.047, 14.803], [5.097, 9.399, 19.629], [0.752, 3.847, 14.048], [9.205, 2.525, 23.511], [6.764, 2.523, 23.566], [2.664, 0.77, 23.146], [6.445, 0.773, 21.748], [7.357, 7.707, 17.704], [7.911, 4.272, 23.14], [3.482, 4.225, 19.497], [1.515, 9.519, 23.571], [0.078, 2.522, 22.042], [9.168, 0.779, 21.555], [8.993, 1.262, 15.961], [3.685, 0.67, 19.412], [5.182, 1.056, 18.03], [2.233, 7.895, 17.803], [10.211, 0.478, 17.816], [2.664, 7.769, 23.148], [2.482, 9.325, 10.138], [8.8, 7.786, 19.457], [5.326, 6.023, 22.038], [6.441, 4.273, 21.749], [7.912, 7.772, 23.14], [4.825, 7.234, 14.486], [6.279, 5.834, 18.116], [3.917, 0.773, 21.561], [7.829, 10.015, 16.368], [6.765, 6.023, 23.564], [3.958, 9.525, 23.518], [6.349, 9.866, 17.824], [3.916, 7.777, 21.562], [3.73, 7.698, 19.402], [7.914, 0.773, 23.138], [1.193, 0.772, 21.757], [0.08, 9.52, 22.042], [10.319, 6.116, 19.93], [9.069, 4.403, 19.394], [2.573, 2.359, 19.527], [5.327, 2.522, 22.04], [8.804, 4.478, 14.133], [7.65, 1.263, 17.914], [7.659, 2.516, 20.015], [1.191, 4.273, 21.761], [1.517, 6.02, 23.579], [3.96, 6.023, 23.515], [7.804, 9.602, 19.394], [6.765, 9.523, 23.566], [1.626, 4.195, 18.435], [10.292, 9.523, 19.954], [9.162, 4.278, 21.556], [3.913, 4.277, 21.558], [9.206, 6.022, 23.52], [7.761, 6.053, 19.615], [1.193, 7.767, 21.76], [8.632, 8.223, 16.13], [5.326, 9.524, 22.043], [3.75, 7.754, 16.031], [6.562, 5.372, 16.069], [6.442, 7.774, 21.75], [4.816, 9.238, 16.665], [8.903, 6.243, 13.272], [2.486, 6.078, 19.548], [1.849, 5.797, 16.337], [9.897, 5.238, 17.687], [10.252, 2.564, 19.677], [2.008, 8.347, 15.079], [10.128, 2.679, 16.809], [6.15, 8.335, 12.437], [7.043, 4.152, 14.794], [2.246, 0.562, 17.857], [1.308, 9.077, 12.539], [10.097, 7.949, 17.809], [7.493, 2.593, 15.694], [0.462, 8.542, 14.135], [4.979, 4.078, 18.121], [10.042, 9.728, 15.227], [7.499, 4.101, 18.098], [6.369, 2.612, 18.618], [9.53, 1.75, 14.015], [1.995, 4.259, 15.284], [3.586, 4.628, 14.551], [1.199, 2.295, 17.81], [5.014, 2.497, 20.015], [1.047, 6.031, 18.022], [9.943, 3.21, 12.91]]}, "run_times": ["melt and quench of 2 cells with the learned potential PET-MAD, 64 runs (170 atoms): 2,083 to 6,668 s each on 4 vCPUs (AMD EPYC, Intel Xeon).", "r²SCAN relaxation, 128 runs (170 atoms): 102 to 1,479 s each on 16 vCPUs (AMD EPYC, Intel Xeon).", "HSE06 single point, 4 runs (170 atoms): 487 to 857 s each on 16 vCPUs (AMD EPYC, Intel Xeon)."]}